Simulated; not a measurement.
{"series": "Films of Al3Y (D019) with diffuse faces", "what_changes": "the face and the current's direction", "about": "These values are gathered from the members' own records, and the series may have further members that aren't given here. A pair of members is compared in the methods that have both. The methods disagree on it if two put it in opposite orders, each by more than any stated margin, and it's otherwise too close to tell if one is within that margin. Signs are counted likewise. A percentage is null where the mean size is within the margin. Agreement between methods doesn't show that they're right.", "quantities": [{"quantity": "the resistivity at 10 nm and 295 K, in µΩ cm", "methods_and_checks": ["Plane-wave PAW DFT, on perfect crystals, each at its functional's own 0 K lattice. Each film or square line is a flawless single crystal at 295 K, with the bulk's bands, and with walls that are assumed to scatter every electron diffusely. Grain boundaries, liners, surface states and confinement are left out, so the narrowest widths only show that model's limit. It's solved in the relaxation-time approximation, in which each state takes the transport time of the nearest patch of the Fermi surface in the bulk's full Boltzmann solution for scattering by phonons. A mean is over 192 evenly spread orientations, as for long grains in series. This model passed its lab check on elemental metals' films. With diffuse faces the main method differed from 16 measured rises in resistivity of thin single-crystal films, of 6 elemental metals and nearly all from one laboratory, by 39% on average (12 too low), where our limit for passing is 50%, and gave about half of the one magnet's. It differed from 12 less certain values by a factor of 1.5 on average. An earlier study of this model missed a stricter limit on more films. Lines are unchecked. No compound has a firm check. The indices count a conventional cell whose a, b and c are 6.30, 6.30 and 4.57 Å."], "members": [{"member": "(0001), with the current along [11-20]", "r²SCAN": 37.9, "PBEsol": 36.2, "RPBE": 40.3, "r²SCAN with spin–orbit coupling": 38.1}, {"member": "(0001), with the current at right angles to [11-20]", "r²SCAN": 37.9, "PBEsol": 36.2, "RPBE": 40.3, "r²SCAN with spin–orbit coupling": 38.1}, {"member": "(10-10), with the current along [0001]", "r²SCAN": 12.1, "PBEsol": 14.6, "RPBE": 13.9, "r²SCAN with spin–orbit coupling": 12.0}, {"member": "(10-10), with the current at right angles to [0001]", "r²SCAN": 32.5, "PBEsol": 32.8, "RPBE": 35.5, "r²SCAN with spin–orbit coupling": 32.7}, {"member": "(11-20), with the current along [0001]", "r²SCAN": 12.2, "PBEsol": 14.7, "RPBE": 13.9, "r²SCAN with spin–orbit coupling": 12.1}, {"member": "(11-20), with the current at right angles to [0001]", "r²SCAN": 36.8, "PBEsol": 36.4, "RPBE": 39.5, "r²SCAN with spin–orbit coupling": 37.0}, {"member": "(10-11), with the current along [-12-10]", "r²SCAN": 36.5, "PBEsol": 35.6, "RPBE": 39.1, "r²SCAN with spin–orbit coupling": 36.7}, {"member": "(10-11), with the current at right angles to [-12-10]", "r²SCAN": 29.1, "PBEsol": 29.6, "RPBE": 31.4, "r²SCAN with spin–orbit coupling": 29.2}], "agreement": {"margin": 0.3, "all methods": {"on_each_member's_sign": {"agree": 8, "disagree": 0}, "on_each_pair's_order": {"agree": 23, "disagree": 0, "too_close_to_tell": 5}}, "PBEsol against r²SCAN": {"on_each_member's_sign": {"agree": 8, "disagree": 0}, "on_each_pair's_order": {"agree": 23, "disagree": 0, "too_close_to_tell": 5}, "mean_difference": 0.138, "mean_absolute_difference_as_percent_of_the_mean_size": 4.5, "mean_absolute_difference_in_changes_between_members_as_percent_of_their_mean_size": 16.4}, "RPBE against r²SCAN": {"on_each_member's_sign": {"agree": 8, "disagree": 0}, "on_each_pair's_order": {"agree": 25, "disagree": 0, "too_close_to_tell": 3}, "mean_difference": 2.36, "mean_absolute_difference_as_percent_of_the_mean_size": 8.0, "mean_absolute_difference_in_changes_between_members_as_percent_of_their_mean_size": 4.3}, "r²SCAN with spin–orbit coupling against r²SCAN": {"on_each_member's_sign": {"agree": 8, "disagree": 0}, "on_each_pair's_order": {"agree": 25, "disagree": 0, "too_close_to_tell": 3}, "mean_difference": 0.113, "mean_absolute_difference_as_percent_of_the_mean_size": 0.6, "mean_absolute_difference_in_changes_between_members_as_percent_of_their_mean_size": 1.2}}}]}